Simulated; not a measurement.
{"step": "SiHF2* → SiHF* + F*", "face": "Mo(110)", "about": "Part of a network of reactions for the thermal atomic layer deposition of Mo on itself. The slab was cut from the crystal at rev-vdW-DF2's lattice (a = 3.149 Å), and is 6.7 Å thick, with its lowest 50% of atoms held. In rev-vdW-DF2's tests of this slab with Cl, CO and an adatom, a finer k-mesh than the energies' moved an energy of adsorption by up to 0.03 eV (1.5%), a wider cell (where the site was the same) by 0.02 eV (0.8%), and more held layers by 0.02 eV (0.9%), where the percentages are of those energies' mean size. ", "method": "Plane-wave PAW DFT in our DFT code. rev-vdW-DF2 made the structures and vibrations, from starts that learned potentials proposed, and r²SCAN+rVV10, optB88-vdW and RPBE are single points on those structures. optB88-vdW is close kin to rev-vdW-DF2, so their agreement shows little, and RPBE has no dispersion, so it binds large fragments too weakly. A star marks what is adsorbed. Each fragment is alone in its cell on a clean face, where a film that grows is crowded and rough. Energies are electronic, with no zero-point energy unless they say so. The slab is Mo64, with its lowest 32 atoms held, in a cell of 1.12 nm² by 22.5 Å, with a dipole correction. Its k-mesh is 2×2 shifted for structures and 3×3 for energies, which are extrapolated from a Gaussian smearing of 0.2 eV. Each energy had a search for lower electronic states. rev-vdW-DF2's also tested for a magnet, and the other methods have spin only where it found one. Wavenumbers are with the slab held still, so by the reduced mass the stretch of a bond to one of its atoms is too low, by up to about half where that atom is much the lighter. Reactants and products are each at their lowest found, and apart, from runs that aren't among those timed here. Atoms count as bonded within 1.22 times the sum of their covalent radii plus 0.1 Å, and hollows of different stacking aren't told apart.", "search": "The learned potential PET-MAD began 18 scans and 40 guesses with the bonds half made, and refined the lowest, which it also tried at 24 other places. DFT tried 2 of the lowest paths, and a lower one may exist. Moves between sites and conformers are taken to be faster than the step. One calculator jumped between all these structures, which is the likely cause of any warning on its trajectory's energy.", "known_errors": ["Against 15 barriers of small molecules on Ru, Rh, Ir and NiAl, derived from measurements (three are those of functionals that match molecular beams, one of them RPBE), the mean absolute error was 0.41 eV (46% of the mean size) in rev-vdW-DF2, 0.50 (55%) in r²SCAN+rVV10, 0.35 (39%) in optB88-vdW and 0.16 (18%) in RPBE. On average rev-vdW-DF2 put the 7 from the gas 0.56 eV (77%) too low, the 5 splittings on the surface 0.29 eV (31%) too low and the 3 recombinations 0.28 eV (22%) too high. In rev-vdW-DF2, 29 differences between them of over 0.2 eV (0.87 on average) were 58% off, and 86% had the right sign. So rev-vdW-DF2 missed our pass mark (0.2 eV and 25%, with differences under 50% off and 85% right in sign). RPBE met it. Trends between faces are barely tested. No measured case had a halogen, a precursor or a large ligand, or was on Mo or a silicide.", "A random 162 steps were searched again on PET-MAD alone, about three times as hard and from another seed. In rev-vdW-DF2 its top was over 0.1 eV lower (about 14% of a typical barrier) in 24, and that much higher in 11. Only 10 of the lower ones were converged saddles that lead to the products, and those were at most 0.5 eV lower.", "As a test of the program alone, VASP made r²SCAN+rVV10 single points on the same structures for 1099 steps of smaller fragments without spin. Its barriers differed from our DFT code's by a mean 0.004 eV (0.6% of their mean size), and by at most 0.03."], "outcome": "The top is a saddle that was converged on DFT's forces, with a negative curvature along its mode. DFT relaxations from its two sides gave the structures before and after it. Those could stop at 0.05 eV/Å, so either may be a shelf and no true minimum.", "top_above_the_reactants_eV": {"rev-vdW-DF2": 0.48, "r²SCAN+rVV10": 0.52, "optB88-vdW": 0.49, "RPBE": 0.59, "range": "0.11 eV, 21% of their mean size (0.04 eV without RPBE)"}, "reaction_energy_eV": {"rev-vdW-DF2": -0.12, "r²SCAN+rVV10": -0.19, "optB88-vdW": -0.1, "RPBE": -0.04, "range": "0.15 eV, 133% of their mean size (0.09 eV without RPBE)", "signs": "agree"}, "rates": {"about": "By transition-state theory, at kT/h over the highest in free energy of the top and the two sides, with no tunnelling, diffusion or count of equivalent paths. Where two fragments meet, a constant is per site, and is to be multiplied by both coverages. The adsorbate's atoms vibrate harmonically on a rigid slab, with imaginary modes and those under 50 cm⁻¹ raised to that, which understates the entropy of what is loosely bound.", "°C": [200, 300, 400], "forward": {"rev-vdW-DF2_zero_point_change_to_the_top_eV": -0.04, "rev-vdW-DF2_prefactor_over_the_top_at_300_°C_per_s": "3.9e+12", "log10_rate_constant_per_s": {"rev-vdW-DF2": [7.8, 8.6, 9.3], "r²SCAN+rVV10": [7.4, 8.3, 9.0], "optB88-vdW": [7.7, 8.6, 9.2], "RPBE": [6.6, 7.7, 8.4], "range": [1.2, 0.9, 0.9], "range_without_RPBE": [0.4, 0.3, 0.3]}}, "backward": {"rev-vdW-DF2_zero_point_change_to_the_top_eV": 0.01, "rev-vdW-DF2_prefactor_over_the_top_at_300_°C_per_s": "1.9e+12", "log10_rate_constant_per_s": {"rev-vdW-DF2": [5.8, 6.9, 7.7], "r²SCAN+rVV10": [4.6, 6.0, 6.9], "optB88-vdW": [5.9, 7.0, 7.8], "RPBE": [5.5, 6.7, 7.5], "range": [1.3, 1.0, 0.9], "range_without_RPBE": [1.3, 1.0, 0.9]}}}, "in_rev-vdW-DF2": {"apart": {"SiHF2*": "Si to 3 Mo; H to 1 Mo; F to 1 Mo", "F*": "F to 3 Mo", "SiHF*": "Si to 4 Mo; H to 1 Mo"}, "along_the_path": {"before": {"eV_against_the_top_on_the_structures_mesh": -0.45, "parting_F1–Si2_Å": 1.67, "bonded": "F to 1 Mo; Si to 3 Mo; H to 1 Mo"}, "top": {"eV_against_the_top_on_the_structures_mesh": 0.0, "parting_F1–Si2_Å": 2.35, "bonded": "F to 2 Mo; Si to 3 Mo; H to 1 Mo"}, "after": {"eV_against_the_top_on_the_structures_mesh": -0.55, "parting_F1–Si2_Å": 4.47, "bonded": "F to 3 Mo; Si to 4 Mo; H to 1 Mo"}}, "at_the_top": {"bonds_to_the_slab_Å": {"F1–Mo(s)": [2.21, 2.24], "Si2–Mo(s)": [2.43, 2.48, 2.87], "H3–Mo(s)": [1.85]}, "own_bonds_Å": {"Si2–H3": 1.7, "Si2–F4": 1.6}, "bader_charge_e": -0.92, "bader_charges_e": {"F1": -0.74, "Si2": 1.2, "H3": -0.54, "F4": -0.85}, "work_function_eV": {"clean": 4.84, "with_it": 5.08}, "d_band_centre_of_the_bonded_atoms_when_clean_eV": -0.21, "largest_move_of_a_slab_atom_Å": 0.11, "wavenumbers_cm-1": "141i 75 105 157 172 232 279 357 478 872 1071 1504", "structure_Å": "F1 0.00 0.00 1.80; Si2 -0.83 2.19 1.96; H3 0.84 2.39 1.79; F4 -0.81 2.08 3.55; Mo(s) -1.36 0.10 0.06; Mo(s) 1.43 0.00 0.08; Mo(s) -2.30 2.64 0.07; Mo(s) 0.58 2.71 -0.02"}}, "run_times": ["a search for a fragment's poses with the learned potential PET-MAD (68 atoms): 154 s on 16 vCPUs (AMD EPYC).", "a search for a step's saddles with the learned potential PET-MAD (68 atoms): 339 s on 16 vCPUs (AMD EPYC).", "rev-vdW-DF2 search for a saddle and its ends in our DFT code, with the learned potential PET-MAD choosing the steps (68 atoms): 433 s on 16 vCPUs (AMD EPYC).", "rev-vdW-DF2 relaxation of a slab in our DFT code (64 atoms): 29 s on 16 vCPUs (AMD EPYC).", "rev-vdW-DF2 single point on a slab in our DFT code, with a search for lower electronic states, 3 runs (64 to 68 atoms): 19 to 242 s each on 16 vCPUs (AMD EPYC).", "r²SCAN+rVV10 single point on a slab in our DFT code, with a search for lower electronic states, 2 runs (64 to 68 atoms): 123 to 128 s each on 16 vCPUs (AMD EPYC).", "optB88-vdW single point on a slab in our DFT code, with a search for lower electronic states, 2 runs (64 to 68 atoms): 37 to 42 s each on 16 vCPUs (AMD EPYC).", "RPBE single point on a slab in our DFT code, with a search for lower electronic states, 2 runs (64 to 68 atoms): 32 to 35 s each on 16 vCPUs (AMD EPYC).", "rev-vdW-DF2 force constants of an adsorbate by finite differences in our DFT code (68 atoms): 248 s on 16 vCPUs (AMD EPYC)."]}